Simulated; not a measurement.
{"formula": "MnNi2Al5", "space_group": "I4/mmm", "property": "magnetocrystalline anisotropy and orbital moments", "method": {"name": "r²SCAN with spin–orbit coupling, in the projected form, by second variation, summed by tetrahedra", "program": "dft", "known_error": "On 20 ferromagnetic metals in our tests, given their measured structures and orders, it had the measured easy direction for 16 and the anisotropy constant within a factor of two for 10, but another order can reverse its sign. r²SCAN has no unique form for spins that can tilt. On 60 random magnets with small cells, in the DFT code but with smearing, older PAW data and coarser k-meshes, the spin–orbit part in its multicollinear form, which we trust less, differed from the projected form's by a median of 21%, and had the other sign for 6. In the projected form, second variation came within 10% of self-consistent runs for 56 of the 58 of those that had both."}, "notes": ["The anisotropy is for 0 K, and includes the dipolar energy. We haven't tested the orbital moments against measurements.", "An element's sites are numbered as they come in the structure.", "The remaining notes are on the crystal's structure and ground state.", "r²SCAN can give a metal moments that are too large, or that the real one lacks, and can choose the wrong order."], "caution": "Some of these results are doubtful; see the notes after them.", "structure": {"cell": {"a": 3.865, "c": 14.099}, "sites": [["Mn", "2a", 0, 0, 0], ["Ni", "4e", 0, 0, 0.2474], ["Al", "2b", 0, 0, 0.5], ["Al", "8g", 0, 0.5, 0.14]], "relaxed_in": "r²SCAN", "starting_structure": "a calculated one from the Alexandria database"}, "values": {"anisotropy_constant_MJ_per_m3": -0.011, "anisotropy_energy_meV_per_magnetic_atom": -0.0071, "easy_plane_at_right_angles_to": "c", "direction_is_clear_of_the_k_point_error": false, "spin_magnetisation_T": 0.29, "orbital_moments_μB": {"spins along c": {"Mn": 0.014, "Ni": 0.005, "Al1": -0.002}, "spins along a": {"Mn": 0.015, "Ni": 0.003, "Al1": 0.0}}}, "ground_state": {"method": "r²SCAN", "program": "dft", "energy_above_hull_meV_per_atom": 56, "magnetic_order": "ferromagnetic"}, "notes_on_the_results": {"notes": ["Spin–orbit coupling is added to the collinear state by second variation. In r²SCAN the spin moments within atomic spheres are Mn 3.05, Ni −0.06, Al1 −0.06, Al2 −0.04 μB.", "The spins come out lying in the plane at right angles to c. Along c they cost 0.0071 meV per magnetic atom more, so K = −0.0108 MJ/m³, to within about 0.0060 from the k-points and how they are summed. K is too near its error, so which direction is easier isn't settled.", "In meV per magnetic atom, the energy along a less that along c is made of +0.0229 from spin–orbit coupling in second variation with smearing, −0.0015 from removing the smearing and −0.0284 from the dipolar fields between the atoms (without a sample's shape). Half the change in each element's spin–orbit energy is Mn −0.0068, Ni +0.0237, Al +0.0062. That splits what two elements cause together equally between them, and would add up to the first part if second order were exact.", "Orbital moments are means over a site's atoms, projected on orthogonalised (Löwdin) atomic orbitals, in second variation, and positive where parallel to the atom's spin.", "The anisotropy field 2|K|/M would be 0.093 T, but no field, magnetic hardness or energy product is given as a value, since K's sign isn't settled.", "The dipolar part is summed over the spin density of the run without spin–orbit coupling. It leaves out each atom's field on itself, taking an atom to be all the points that lie nearest to it. With touching spheres as the atoms, it would be −0.0289 meV per magnetic atom, in place of −0.0284.", "In its projected form, r²SCAN sees the spin density only along the direction that is being tested, so a tilt of the spins away from that direction has no exchange field.", "The finest k-mesh has 4,096 points. The directions' energies are summed on it by tetrahedra, which have no smearing but converge more slowly with the k-mesh. The density, the spin and orbital moments and the elements' shares have a Gaussian smearing of 0.1 eV. The PAW data and the cutoff, of 528 eV, are the defaults of the DFT code."]}, "run_times": {"this_property": ["r²SCAN single point (8 atoms, 512 k-points, spin-polarised): 27 s on 4 vCPUs (Intel Xeon).", "NumPy and SciPy, dipolar sum over the spin density: 6 s on 4 vCPUs (Intel Xeon).", "r²SCAN single point with force-theorem magnetic anisotropy, continued from the converged state, 2 runs (8 atoms, 512 k-points, spin-polarised): 66 s and 3.1 min (4,096-point k-mesh for the non-self-consistent bands) on 4 vCPUs (Intel Xeon).", "Together these used 19 vCPU-minutes."]}}